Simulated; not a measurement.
{"formula": "U3Rh4Sn13", "space_group": "Pm-3n", "property": "a calculation that gave no result", "of": {"calculation": "the analysis of the shells"}, "method": {"name": "the analysis of the shells, for the crystal as relaxed in r²SCAN", "program": "dft"}, "notes": ["The remaining notes are on the crystal's structure and ground state.", "A partly filled 5f shell has several states in r²SCAN, and a calculation can end in one that is up to 0.1 eV per atom above the lowest, with another gap and another ranking of the magnetic orders. In our tests, r²SCAN's volumes for metals with moments on uranium ran from 4% too small to 7% too large.", "DFT can miss strong correlation in the 5f bands of uranium, so the real states at the Fermi level may be quite different.", "r²SCAN can give a metal moments that are too large, or that the real one lacks, and can choose the wrong order."], "caution": "The crystal's structure or ground state is in some doubt; see the notes after the results.", "structure": {"cell": {"a": 9.707}, "sites": [["U", "6c", 0.25, 0, 0.5], ["Rh", "8e", 0.25, 0.25, 0.25], ["Sn", "2a", 0, 0, 0], ["Sn", "24k", 0, 0.1532, 0.3096]], "relaxed_in": "r²SCAN", "starting_structure": "a calculated one from the Materials Project"}, "ground_state": {"method": "r²SCAN", "program": "dft", "energy_above_hull_meV_per_atom": 15, "magnetic_order": "antiferromagnetic", "kind_of_order_is_decided_in_this_method": false}, "notes_on_the_results": {"notes": ["The DFT code has no result, since this run didn't finish.", "The remaining notes are on the crystal's structure and ground state.", "The ground state's moments on uranium are the spins alone, without the orbital moments that spin–orbit coupling brings. The real moments on uranium, and their order, may be quite different, and in many such metals they vanish.", "Relaxing the crystal in its magnetic order failed or led to another order, so its structure is not its own minimum.", "Its orders lie further apart than couplings of spins could put them, mostly by their fillings of the 5f orbitals, so the order is in doubt."]}, "run_times": {"this_calculation": ["r²SCAN single point with density of states, with its SCF unconverged, 2 runs (80 atoms, 4×4×4 k-mesh, 6×6×6 k-mesh for the density of states, spin-polarised): 37 to 46 min each on 32 vCPUs (Intel Xeon).", "r²SCAN single point with density of states, out of memory (80 atoms, 4×4×4 k-mesh, 6×6×6 k-mesh for the density of states, spin-polarised): 8 s on 32 vCPUs (Intel Xeon).", "Together these used 44 vCPU-hours."]}}